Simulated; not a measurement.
{"material": "amorphous SiO₂/largely crystalline HfO₂ with an oxide layer of 50% Ti and 50% U", "family": "dipole layers between amorphous silica and largely crystalline hafnia", "design": {"dopant": "U", "codopant": "Ti", "share": 50}, "added_cations_1e14_per_cm2": {"Ti": 3.63, "U": 3.63}, "method": "Learned potentials made this structure. NEP89 quenched the two films, and PET-MAD relaxed them, and then, with every mass set to 25 u, melted the middle of the stack at 5000 K, held it at 3200 K for 4.5 ps, cooled it to 1400 K in 9 ps and then to 100 K, and relaxed it. r²SCAN at 500 eV (PAW, Γ point, dipole correction) then relaxed it for up to 12 steps, towards 0.12 eV/Å. Atoms tagged 0 stayed where the potentials put them, and those tagged 2 moved as one body. The undoped stacks' and crystalline oxides' values were calculated beforehand in the DFT code, with the same PAW files. A threshold shift is the vacuum step of a blank, which is the same stack with a layer of HfO₂, less this stack's.", "check_against_measurements": "This method missed its check: for six elements, differences between mean shifts were 0.32 V off, where 0.25 was allowed and predicting no change gives 0.44. That supports a large change's direction, and not its size. The other quantities are unchecked. Measured with Ti alone, in other stacks: about +0.25 V for 1 nm of its oxide (Maeng et al., Applied Physics Letters 96, 082905, 2010). No measured shift was compared for U.", "limits": "There is no silicon channel, gate metal or fixed charge, and the layer was put at the interface by hand. The potentials have no explicit long-range electrostatics. PET-MAD's energies favour large dipoles more than r²SCAN's do, so it probably exaggerates differences between layers. The slab's free faces can set its gap. The melt's height is fixed by an assumed volume for each oxide, which the added thickness mostly repeats.", "note": "This is one small glass. Its step scatters from glass to glass by 0.6 to 1.2 V, depending on the layer, so only the mean of many is a prediction. A state's shares are as the DFT code divides it among the atoms, and another division would give other shares.", "zero_of_the_shifts": "The blank only adds HfO₂ to HfO₂, which should shift nothing, yet its vacuum step lies 0.26 ± 0.05 V from that of the stack with no layer, for an unknown cause. So the zero of these shifts is unsure by about that much, and those from the blank were mostly more negative than the measured ones. This layer's mean shift is negative from the blank and positive from the stack with no layer, so the calculation doesn't show which way it moves a threshold.", "threshold_shift_of_all_cells_V": {"mean": -0.193, "standard_error": 0.068, "cells": 116, "mean_from_the_stack_with_no_layer": 0.072}, "r2SCAN": {"vacuum_step_hafnia_less_silica_eV": -2.156, "slab_gap_eV": 1.957, "highest_filled_state_shares": {"O": 0.8, "Si": 0.02, "Hf": 0.0, "U": 0.18, "Ti": 0.01}, "lowest_empty_state_shares": {"O": 0.1, "Si": 0.0, "Hf": 0.0, "U": 0.9, "Ti": 0.0}, "threshold_shift_V": 0.728, "largest_force_left_eV_per_angstrom": 0.101, "dopants": {"Ti": {"effective_coordination_number": 4.25, "oxygen_bond_angstrom": 1.836, "share_of_its_oxygens_on_Si": 0.41, "share_of_its_oxygens_on_Hf": 0.29}, "U": {"effective_coordination_number": 4.49, "oxygen_bond_angstrom": 2.023, "share_of_its_oxygens_on_Si": 0.53, "share_of_its_oxygens_on_Hf": 0.16}}, "Si_O_Si_bridges": 37, "oxygens_on_one_Si": 22, "O_O_bonds": 0}, "structure_from_the_learned_potentials": {"cell_angstrom": [10.5, 10.5, 30.0], "elements": "O Si Si Si O O O Si O O O Si Si O Si O Si Si Si O Si O O Si O O O Si Si O O O O O Si O O Si O O Si O O O O Si O O Si O O O O Si O Si O O O Si Si O O Si O O O O O O O O O O O O O O O Hf O O O Hf O O O Hf O O Hf O Hf O O O O Hf O O O Hf O O Hf O O Hf Hf Hf O O O Hf O Hf O O O O O Hf Hf Hf Hf O O O Hf Hf O O Hf O O O Hf Hf Hf O Hf O O O O O O U O O O O O O O O U O O O O O Ti Ti O U Ti O O U O Ti", "tags": "0011110000011011100100011010011000111010011111001101010011111000110111101221211111121212122121112112222112212112212122121212211112221222112122211111111111111111111111111111", "positions_angstrom": [[3.377, 3.662, 5.955], [4.443, 4.417, 6.939], [7.377, 6.818, 8.959], [10.395, 10.347, 16.969], [4.852, 9.85, 10.762], [10.152, 4.767, 15.768], [4.053, 10.207, 8.404], [3.452, 9.07, 7.401], [10.32, 10.194, 5.769], [0.429, 7.787, 7.052], [9.6, 4.135, 7.267], [1.83, 4.819, 11.895], [5.293, 0.011, 9.362], [0.727, 4.237, 5.312], [5.629, 2.405, 10.932], [5.617, 1.589, 9.542], [0.424, 7.425, 11.415], [1.226, 7.245, 8.401], [0.24, 4.218, 8.385], [1.567, 5.92, 17.213], [5.361, 7.169, 6.884], [0.87, 9.965, 8.224], [9.397, 2.346, 5.278], [9.106, 8.244, 13.417], [7.719, 0.672, 13.842], [4.699, 8.564, 6.497], [0.752, 1.407, 10.014], [9.644, 3.925, 5.68], [10.428, 0.563, 8.899], [0.628, 5.889, 11.85], [9.155, 10.474, 9.637], [4.219, 6.012, 6.816], [7.773, 5.666, 7.911], [6.551, 6.678, 5.892], [0.135, 2.625, 10.91], [4.18, 3.136, 10.984], [10.184, 3.747, 9.808], [0.819, 9.331, 6.724], [8.757, 9.299, 20.668], [2.749, 7.837, 8.239], [1.814, 3.294, 6.158], [8.369, 8.077, 9.109], [1.224, 3.321, 11.901], [9.817, 7.224, 14.495], [6.426, 5.508, 12.688], [8.508, 4.473, 15.528], [6.019, 4.172, 6.547], [0.948, 5.666, 8.497], [7.901, 9.493, 9.775], [6.689, 9.942, 8.789], [9.992, 1.498, 7.646], [1.404, 8.356, 12.359], [1.41, 1.772, 5.748], [3.953, 4.416, 10.009], [2.364, 9.515, 6.273], [7.235, 5.285, 6.402], [7.527, 5.653, 15.093], [10.01, 1.248, 16.204], [0.696, 7.754, 9.867], [6.464, 5.154, 11.127], [3.223, 3.496, 17.087], [4.112, 3.984, 8.464], [5.928, 7.349, 8.411], [10.37, 1.303, 6.064], [5.067, 5.513, 10.393], [8.292, 3.97, 17.11], [1.483, 3.366, 7.756], [7.397, 9.547, 11.305], [5.282, 8.086, 12.88], [0.776, 1.27, 13.782], [2.55, 5.033, 10.453], [8.346, 4.826, 5.285], [6.762, 3.569, 10.925], [3.304, 5.322, 22.904], [10.302, 0.072, 22.901], [1.575, 4.001, 20.569], [6.802, 7.85, 22.714], [6.531, 4.196, 18.962], [4.918, 4.018, 20.874], [3.324, 8.086, 20.637], [5.082, 6.688, 21.096], [3.365, 1.439, 19.179], [5.043, 10.312, 17.376], [10.303, 3.848, 24.29], [6.808, 9.478, 19.157], [8.551, 2.555, 24.662], [1.067, 0.147, 18.049], [1.553, 1.185, 23.184], [1.49, 1.472, 20.964], [5.052, 7.807, 24.67], [3.304, 3.847, 24.287], [6.665, 6.688, 19.057], [5.054, 1.184, 23.184], [1.55, 6.683, 21.085], [1.462, 9.272, 20.742], [8.55, 1.525, 21.075], [3.301, 2.596, 22.701], [10.24, 3.06, 17.205], [5.059, 1.467, 21.074], [1.557, 4.995, 24.721], [3.303, 0.069, 22.898], [8.553, 6.44, 23.201], [1.552, 2.554, 24.655], [4.204, 2.335, 16.59], [5.103, 0.101, 19.376], [8.553, 10.251, 24.718], [10.304, 5.324, 22.909], [6.884, 8.056, 20.567], [10.302, 9.104, 24.297], [8.349, 0.299, 19.344], [5.346, 0.045, 14.609], [5.053, 2.554, 24.656], [10.295, 2.6, 22.703], [8.234, 5.294, 18.845], [5.053, 4.994, 24.72], [10.308, 8.024, 20.644], [10.294, 7.851, 22.715], [8.55, 7.808, 24.676], [8.943, 6.607, 17.33], [6.802, 2.598, 22.702], [9.126, 9.848, 17.789], [8.552, 1.188, 23.187], [6.715, 2.867, 20.578], [5.055, 6.436, 23.198], [6.804, 3.847, 24.289], [8.46, 4.042, 20.579], [5.082, 9.16, 20.891], [9.924, 9.64, 13.591], [1.562, 5.64, 19.246], [3.303, 9.103, 24.293], [6.805, 5.323, 22.906], [1.554, 10.25, 24.715], [10.188, 2.982, 20.557], [5.052, 10.25, 24.716], [1.55, 7.808, 24.668], [8.555, 4.996, 24.722], [5.029, 5.472, 19.466], [3.262, 2.831, 20.591], [6.803, 9.102, 24.296], [6.727, 1.504, 19.11], [1.553, 6.437, 23.198], [6.804, 0.07, 22.901], [3.301, 7.848, 22.713], [8.613, 6.724, 20.89], [10.275, 4.478, 18.854], [5.817, 1.424, 12.2], [3.335, 9.467, 19.159], [5.702, 9.923, 12.652], [3.256, 10.089, 13.023], [0.338, 7.255, 18.908], [3.404, 4.666, 15.995], [2.793, 5.121, 13.162], [2.65, 10.394, 15.569], [9.421, 2.078, 11.797], [1.677, 3.032, 17.183], [3.504, 4.135, 18.628], [0.133, 6.902, 16.341], [7.556, 8.246, 13.821], [4.861, 6.638, 14.899], [2.02, 7.311, 14.988], [3.37, 6.676, 19.174], [0.393, 9.15, 15.997], [4.36, 0.594, 16.016], [6.43, 6.712, 14.001], [9.414, 7.762, 11.9], [9.405, 1.306, 13.796], [1.981, 0.173, 19.547], [7.516, 6.111, 10.401], [9.769, 1.933, 18.873], [1.799, 9.488, 14.027], [8.58, 3.181, 14.584], [3.237, 5.932, 14.743]]}, "structure_after_r2SCAN": {"cell_angstrom": [10.5, 10.5, 30.0], "elements": "O Si Si Si O O O Si O O O Si Si O Si O Si Si Si O Si O O Si O O O Si Si O O O O O Si O O Si O O Si O O O O Si O O Si O O O O Si O Si O O O Si Si O O Si O O O O O O O O O O O O O O O Hf O O O Hf O O O Hf O O Hf O Hf O O O O Hf O O O Hf O O Hf O O Hf Hf Hf O O O Hf O Hf O O O O O Hf Hf Hf Hf O O O Hf Hf O O Hf O O O Hf Hf Hf O Hf O O O O O O U O O O O O O O O U O O O O O Ti Ti O U Ti O O U O Ti", "tags": "0011110000011011100100011010011000111010011111001101010011111000110111101221211111121212122121112112222112212112212122121212211112221222112122211111111111111111111111111111", "positions_angstrom": [[3.377, 3.662, 5.955], [4.443, 4.417, 6.939], [7.364, 6.795, 8.973], [10.42, 10.276, 17.064], [4.85, 9.793, 10.808], [10.183, 4.754, 15.863], [4.053, 10.207, 8.404], [3.452, 9.07, 7.401], [10.32, 10.194, 5.769], [0.429, 7.787, 7.052], [9.6, 4.135, 7.267], [1.847, 4.816, 11.901], [5.273, -0.027, 9.396], [0.727, 4.237, 5.312], [5.567, 2.367, 11.0], [5.59, 1.542, 9.622], [0.433, 7.409, 11.438], [1.226, 7.245, 8.401], [0.24, 4.218, 8.385], [1.606, 5.824, 17.287], [5.361, 7.169, 6.884], [0.87, 9.965, 8.224], [9.397, 2.346, 5.278], [9.132, 8.163, 13.498], [7.758, 0.674, 13.774], [4.699, 8.564, 6.497], [0.751, 1.387, 10.034], [9.644, 3.925, 5.68], [10.428, 0.563, 8.899], [0.634, 5.875, 11.884], [9.151, 10.468, 9.637], [4.219, 6.012, 6.816], [7.773, 5.666, 7.911], [6.551, 6.678, 5.892], [0.165, 2.622, 10.921], [4.131, 3.12, 10.99], [10.199, 3.732, 9.817], [0.819, 9.331, 6.724], [8.808, 9.213, 20.764], [2.749, 7.837, 8.239], [1.814, 3.294, 6.158], [8.364, 8.047, 9.155], [1.255, 3.312, 11.913], [9.857, 7.151, 14.566], [6.424, 5.484, 12.724], [8.534, 4.442, 15.627], [6.019, 4.172, 6.547], [0.948, 5.666, 8.497], [7.908, 9.476, 9.784], [6.674, 9.918, 8.832], [9.992, 1.498, 7.646], [1.409, 8.323, 12.412], [1.41, 1.772, 5.748], [3.94, 4.402, 10.007], [2.364, 9.515, 6.273], [7.235, 5.285, 6.402], [7.537, 5.583, 15.144], [10.063, 1.162, 16.269], [0.7, 7.742, 9.89], [6.452, 5.113, 11.159], [3.232, 3.4, 17.138], [4.112, 3.984, 8.464], [5.928, 7.349, 8.411], [10.37, 1.303, 6.064], [5.059, 5.48, 10.43], [8.32, 3.942, 17.209], [1.483, 3.366, 7.756], [7.417, 9.528, 11.33], [5.32, 8.026, 12.916], [0.86, 1.144, 13.834], [2.548, 5.045, 10.456], [8.346, 4.826, 5.285], [6.719, 3.516, 11.013], [3.332, 5.245, 23.014], [10.331, -0.006, 23.011], [1.622, 3.907, 20.647], [6.831, 7.772, 22.824], [6.586, 4.111, 19.081], [4.938, 3.936, 20.958], [3.351, 7.993, 20.742], [5.117, 6.6, 21.193], [3.385, 1.348, 19.284], [5.077, 10.21, 17.474], [10.332, 3.771, 24.399], [6.839, 9.398, 19.282], [8.58, 2.477, 24.771], [1.102, 0.049, 18.138], [1.582, 1.107, 23.293], [1.52, 1.382, 21.072], [5.081, 7.729, 24.779], [3.332, 3.769, 24.396], [6.704, 6.607, 19.164], [5.083, 1.106, 23.293], [1.567, 6.588, 21.184], [1.482, 9.183, 20.848], [8.585, 1.443, 21.177], [3.33, 2.518, 22.81], [10.243, 2.971, 17.281], [5.086, 1.384, 21.177], [1.585, 4.917, 24.83], [3.332, -0.009, 23.008], [8.582, 6.363, 23.311], [1.581, 2.477, 24.764], [4.196, 2.212, 16.65], [5.132, 0.011, 19.482], [8.582, 10.174, 24.827], [10.332, 5.247, 23.018], [6.908, 7.97, 20.675], [10.331, 9.026, 24.406], [8.383, 0.214, 19.453], [5.412, -0.102, 14.681], [5.082, 2.476, 24.765], [10.324, 2.522, 22.812], [8.272, 5.221, 18.97], [5.082, 4.916, 24.829], [10.342, 7.926, 20.752], [10.323, 7.774, 22.824], [8.579, 7.73, 24.786], [8.981, 6.533, 17.404], [6.83, 2.52, 22.811], [9.143, 9.786, 17.876], [8.581, 1.11, 23.296], [6.748, 2.783, 20.684], [5.084, 6.358, 23.307], [6.833, 3.769, 24.399], [8.501, 3.958, 20.691], [5.104, 9.074, 20.997], [9.921, 9.578, 13.719], [1.59, 5.544, 19.338], [3.332, 9.025, 24.402], [6.834, 5.245, 23.016], [1.583, 10.172, 24.824], [10.222, 2.896, 20.654], [5.081, 10.172, 24.825], [1.579, 7.73, 24.778], [8.584, 4.918, 24.831], [5.065, 5.384, 19.551], [3.298, 2.735, 20.7], [6.832, 9.024, 24.405], [6.759, 1.419, 19.22], [1.582, 6.36, 23.307], [6.833, -0.008, 23.011], [3.329, 7.77, 22.822], [8.646, 6.636, 20.998], [10.306, 4.382, 18.952], [5.678, 1.388, 12.284], [3.359, 9.377, 19.279], [5.748, 9.866, 12.683], [3.26, 9.994, 13.131], [0.357, 7.151, 18.997], [3.395, 4.541, 16.003], [2.814, 5.115, 13.172], [2.729, 10.226, 15.664], [9.477, 2.088, 11.87], [1.679, 2.96, 17.263], [3.554, 4.041, 18.662], [0.176, 6.838, 16.446], [7.579, 8.185, 13.899], [4.867, 6.574, 14.975], [2.025, 7.239, 15.095], [3.39, 6.574, 19.291], [0.41, 9.083, 16.082], [4.416, 0.468, 16.086], [6.43, 6.661, 14.053], [9.429, 7.741, 11.964], [9.466, 1.272, 13.827], [1.998, 0.084, 19.655], [7.498, 6.058, 10.408], [9.803, 1.849, 18.962], [1.784, 9.43, 14.104], [8.693, 3.094, 14.762], [3.246, 5.853, 14.791]]}, "run_times": ["melt and quench of 2 cells with the learned potential PET-MAD, 64 runs (172 atoms): 2,239 to 7,518 s each on 4 vCPUs (AMD EPYC, Intel Xeon).", "r²SCAN relaxation, 127 runs (172 atoms): 419 to 7,161 s each on 16 vCPUs (AMD EPYC, Intel Xeon).", "HSE06 single point, 3 runs (172 atoms): 728 to 854 s each on 16 vCPUs (AMD EPYC)."]}